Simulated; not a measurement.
{"material": "amorphous Hf₀.₈P₀.₂O₂.₁ on monolayer WSe₂", "family": "amorphous insulators on monolayer channels", "design": {"channel": "WSe2", "host": "Hf", "guest": "P", "share": 0.2, "nitrogen": 0}, "what": "one periodic stack of amorphous Hf₀.₈P₀.₂O₂.₁ and monolayer WSe₂, with two interfaces", "formula": "Hf32W12H8O88P8Se24", "method": "A stack is periodic, with one perfect trigonal prismatic sheet of 12 formula units between the two faces of a film of the insulator. The film was melted and quenched alone by the learned potential PET-MAD, with every mass set to 25 u, and four hydrogens on each face, which extra anions balance (two H₂O in an oxide). Restraints kept it within 21 Å, the anions apart, and each hydrogen on an anion near its face. That potential, with D3's dispersion, laid the sheet on the film and set the stack's height. Then r²SCAN+rVV10 relaxed its atoms for up to about eight steps at Γ, and r²SCAN at one other k-point lined up the sheet and the film's middle by the potentials at their atoms. The insulator's edges are medians over 6 cells of the glass alone, which PET-MAD quenched and r²SCAN relaxed. They are from PBE0 with 1/ε∞ of exact exchange, in one snapshot of PET-MAD's zero-point and 300 K vibrations. The sheet is cut from the 2H crystal, as r²SCAN+rVV10 relaxes that. Its edges are the free sheet's in HSE06, each moved as spin–orbit coupling moves r²SCAN's. The code is our DFT code, but for the crystal, the spin–orbit shifts and the glass's ε∞, which are VASP's.", "check_against_measurements": {"summary": "This method failed its check, against 20 barriers for holes by photoemission on MoS₂ and WS₂ of one or more layers. A change of insulator was 1.31 eV off (root mean square), where 0.5 was allowed and predicting no change gives 1.28. The values were 1.0 eV off, and the worst, one each of TiO₂ and ZnO, 2.5 eV. Three changes of channel on silica were 0.95 eV off, against 0.57. Six conduction edges by internal photoemission were from 0.4 eV too low to 1.4 eV too high. These figures are from before hydrogen was tethered to the anions in the melt. The channel's gap, which the barrier for electrons subtracts, is unchecked, as are the density, the permittivity and the bonds.", "properties": {}}, "caveats": ["The barriers rest on the dipoles of the film's faces, which the potential and the assumed amount of hydrogen set, and the standard errors leave that out. The potential feels no long-range field, and nothing keeps a film unpolarised. So a stack's barriers are for the film's middle, between faces whose own can differ by 2 eV. An insulator that is grown on a sheet may meet it quite differently, and its screening of the sheet's gap isn't included.", "A stack has a gap if r²SCAN gives it over 0.3 eV at its one k-point. The others are averaged in, and the mean is unsound if they are the majority.", "By our own rule, a cell is partly crystallised if its cations' strongest Bragg peak is over half a perfect crystal's. Glassy ones have 0.15 to 0.4 of it, and some lie between.", "The hybrid's gaps of these glasses can miss those of real films by about 2 eV either way. Silica's is 9.9 eV against a measured 8.9 (Afanas'ev and Stesmans, 2000).", "The quick quench leaves defects in some films, such as molecules of water, or silicon with under four anions."], "this_stack": {"electron_barrier_ev": 1.835, "hole_barrier_ev": 3.359, "r2scan_gap_at_one_k_point_ev": 2.267}, "mean_of_all_stacks": {"electron_barrier_ev": 1.611, "hole_barrier_ev": 3.583, "percent_with_a_gap": 100.0}, "partly_crystallised": false, "strongest_bragg_peak_of_the_cations": 0.25, "closest_pair_across_without_hydrogen": {"atoms": "Se–O", "angstrom": 2.93}, "hydrogens_on_no_anion": 0, "oxygens_with_two_or_more_hydrogens": 0, "quench_ps": 13.8, "structure_from_learned_potential": {"lattice_angstrom": [[11.424, 0.0, 0.0], [-5.712, 9.894, 0.0], [0.0, 0.0, 24.51]], "sites_fractional": [["W", 0.177, 0.6579, 0.0568], ["Se", 0.8448, 0.3257, 0.9881], ["Se", 0.8433, 0.3237, 0.1244], ["W", 0.3438, 0.9917, 0.0561], ["Se", 0.0112, 0.6586, 0.989], ["Se", 0.0112, 0.6585, 0.1251], ["W", 0.1775, 0.1585, 0.0567], ["Se", 0.8453, 0.8245, 0.9885], ["Se", 0.8442, 0.8251, 0.1249], ["W", 0.3443, 0.492, 0.0565], ["Se", 0.0123, 0.1592, 0.9883], ["Se", 0.0114, 0.159, 0.1246], ["W", 0.5123, 0.8248, 0.056], ["Se", 0.1777, 0.492, 0.9886], ["Se", 0.1772, 0.4915, 0.1243], ["W", 0.5111, 0.3252, 0.0564], ["Se", 0.1771, 0.9917, 0.9887], ["Se", 0.1787, 0.9928, 0.1244], ["W", 0.6784, 0.6586, 0.0566], ["Se", 0.3443, 0.3251, 0.9886], ["Se", 0.3445, 0.3258, 0.1243], ["W", 0.8467, 0.9917, 0.0561], ["Se", 0.5116, 0.658, 0.9883], ["Se", 0.5111, 0.6586, 0.1241], ["W", 0.6787, 0.1582, 0.0557], ["Se", 0.3435, 0.8239, 0.989], ["Se", 0.3459, 0.826, 0.124], ["W", 0.8449, 0.4918, 0.0568], ["Se", 0.511, 0.1585, 0.9884], ["Se", 0.5109, 0.1571, 0.1229], ["W", 0.0111, 0.8252, 0.0571], ["Se", 0.6784, 0.4919, 0.9889], ["Se", 0.6774, 0.4912, 0.1245], ["W", 0.0108, 0.3251, 0.0564], ["Se", 0.6799, 0.9914, 0.9885], ["Se", 0.6801, 0.9916, 0.1224], ["O", 0.1267, 0.8788, 0.2576], ["O", 0.3135, 0.9384, 0.81], ["Hf", 0.1204, 0.0279, 0.2989], ["P", 0.5608, 0.8598, 0.7096], ["Hf", 0.733, 0.7217, 0.5932], ["Hf", 0.6386, 0.3565, 0.781], ["O", 0.4579, 0.0794, 0.4306], ["O", 0.8389, 0.0781, 0.7865], ["O", 0.88, 0.2717, 0.6939], ["Hf", 0.4825, 0.5073, 0.4948], ["Hf", 0.8423, 0.1278, 0.4457], ["Hf", 0.4347, 0.693, 0.2932], ["O", 0.6302, 0.7807, 0.7259], ["Hf", 0.6315, 0.6037, 0.7298], ["O", 0.8314, 0.717, 0.7018], ["O", 0.4952, 0.0831, 0.6519], ["P", 0.2216, 0.2033, 0.5177], ["O", 0.4529, 0.8975, 0.5575], ["P", 0.6159, 0.1243, 0.2631], ["P", 0.9867, 0.7915, 0.7026], ["O", 0.6686, 0.6693, 0.5187], ["O", 0.6286, 0.4842, 0.4394], ["O", 0.4513, 0.3986, 0.2952], ["Hf", 0.8593, 0.2605, 0.7723], ["O", 0.0718, 0.3368, 0.6087], ["O", 0.5738, 0.7663, 0.5947], ["O", 0.0326, 0.8332, 0.6442], ["O", 0.7947, 0.9032, 0.372], ["O", 0.0299, 0.9358, 0.3771], ["O", 0.0367, 0.6935, 0.7221], ["O", 0.0619, 0.3055, 0.7744], ["O", 0.1217, 0.1331, 0.5653], ["O", 0.2797, 0.9829, 0.6001], ["O", 0.855, 0.752, 0.429], ["O", 0.4556, 0.1928, 0.7969], ["O", 0.346, 0.8142, 0.284], ["Hf", 0.3618, 0.9869, 0.5058], ["O", 0.9336, 0.5008, 0.3426], ["Hf", 0.7018, 0.1825, 0.6592], ["O", 0.7852, 0.4005, 0.4823], ["O", 0.5055, 0.628, 0.4298], ["O", 0.4346, 0.7795, 0.3671], ["O", 0.5847, 0.0162, 0.2225], ["O", 0.5478, 0.1978, 0.5241], ["O", 0.652, 0.9763, 0.6718], ["Hf", 0.7962, 0.5887, 0.4876], ["O", 0.2993, 0.0491, 0.3343], ["O", 0.5339, 0.0774, 0.3173], ["O", 0.4602, 0.275, 0.6034], ["O", 0.6644, 0.5366, 0.7986], ["Hf", 0.3776, 0.7033, 0.5886], ["O", 0.3215, 0.4936, 0.3487], ["O", 0.0443, 0.9145, 0.7421], ["Hf", 0.5143, 0.0427, 0.8103], ["O", 0.2183, 0.3135, 0.6799], ["O", 0.3217, 0.1415, 0.6864], ["O", 0.1745, 0.2219, 0.3398], ["O", 0.3745, 0.3749, 0.4296], ["O", 0.586, 0.6582, 0.3234], ["Hf", 0.3652, 0.9185, 0.3672], ["O", 0.9812, 0.2452, 0.3855], ["O", 0.6979, 0.3215, 0.606], ["O", 0.2152, 0.7101, 0.624], ["O", 0.3284, 0.5428, 0.242], ["O", 0.172, 0.7855, 0.3671], ["O", 0.9384, 0.9757, 0.269], ["O", 0.5768, 0.2295, 0.2421], ["Hf", 0.4411, 0.216, 0.2982], ["P", 0.1864, 0.4128, 0.6481], ["Hf", 0.9911, 0.4634, 0.483], ["O", 0.1642, 0.4998, 0.4361], ["O", 0.9653, 0.615, 0.4455], ["O", 0.9319, 0.2672, 0.4981], ["O", 0.4243, 0.7661, 0.6793], ["Hf", 0.5165, 0.4928, 0.3709], ["Hf", 0.0077, 0.1052, 0.7555], ["O", 0.6765, 0.9957, 0.4841], ["Hf", 0.3534, 0.6702, 0.4359], ["O", 0.6195, 0.4426, 0.5412], ["O", 0.8244, 0.9269, 0.58], ["O", 0.1643, 0.4994, 0.6908], ["O", 0.2853, 0.9209, 0.7008], ["Hf", 0.774, 0.8167, 0.2977], ["O", 0.2875, 0.123, 0.5001], ["O", 0.349, 0.8376, 0.4525], ["Hf", 0.6567, 0.9554, 0.5608], ["O", 0.3783, 0.6192, 0.5162], ["Hf", 0.2627, 0.3621, 0.2772], ["O", 0.0686, 0.3669, 0.2827], ["Hf", 0.9785, 0.6863, 0.3684], ["O", 0.4243, 0.4976, 0.7316], ["Hf", 0.2252, 0.7109, 0.7088], ["Hf", 0.9624, 0.1226, 0.6046], ["O", 0.2636, 0.1865, 0.2511], ["P", 0.9011, 0.8983, 0.4105], ["O", 0.3249, 0.5067, 0.6203], ["Hf", 0.8984, 0.3192, 0.3343], ["Hf", 0.2648, 0.0517, 0.7672], ["O", 0.3114, 0.4599, 0.8462], ["O", 0.8797, 0.681, 0.5621], ["O", 0.9161, 0.9929, 0.4565], ["P", 0.5847, 0.3078, 0.5687], ["O", 0.576, 0.3898, 0.7103], ["O", 0.0483, 0.5697, 0.5472], ["O", 0.5219, 0.9064, 0.7611], ["O", 0.2547, 0.6371, 0.7761], ["O", 0.5582, 0.3205, 0.3634], ["O", 0.7683, 0.2027, 0.2777], ["O", 0.6151, 0.8243, 0.2534], ["O", 0.7524, 0.2253, 0.3999], ["O", 0.5945, 0.5661, 0.6431], ["O", 0.6566, 0.1875, 0.7437], ["O", 0.3279, 0.3477, 0.5365], ["O", 0.1399, 0.2186, 0.471], ["O", 0.7854, 0.1341, 0.5941], ["Hf", 0.425, 0.3781, 0.662], ["O", 0.9739, 0.0728, 0.6773], ["P", 0.3459, 0.0338, 0.6548], ["Hf", 0.2554, 0.4666, 0.7735], ["O", 0.8536, 0.7042, 0.3138], ["O", 0.5368, 0.9895, 0.8834], ["Hf", 0.1875, 0.3347, 0.4037], ["O", 0.7013, 0.2356, 0.8391], ["O", 0.1695, 0.1374, 0.797], ["O", 0.8535, 0.4439, 0.7775], ["O", 0.1683, 0.8519, 0.5135], ["Hf", 0.6166, 0.2702, 0.4333], ["Hf", 0.0859, 0.7508, 0.5774], ["H", 0.6143, 0.9055, 0.2371], ["H", 0.0949, 0.4493, 0.2625], ["H", 0.0503, 0.8225, 0.235], ["H", 0.2878, 0.8247, 0.2583], ["H", 0.7158, 0.2434, 0.8781], ["H", 0.4613, 0.911, 0.8994], ["H", 0.9125, 0.53, 0.76], ["H", 0.3544, 0.4996, 0.88]]}, "structure_after_r2scan": {"lattice_angstrom": [[11.424, 0.0, 0.0], [-5.712, 9.894, 0.0], [0.0, 0.0, 24.51]], "sites_fractional": [["W", 0.1742, 0.6136, 0.0533], ["Se", 0.8401, 0.2804, 0.9847], ["Se", 0.8397, 0.2794, 0.1211], ["W", 0.3403, 0.9472, 0.0527], ["Se", 0.0078, 0.6142, 0.9852], ["Se", 0.0077, 0.6136, 0.1216], ["W", 0.1744, 0.1144, 0.0533], ["Se", 0.8416, 0.7804, 0.985], ["Se", 0.8404, 0.7801, 0.1217], ["W", 0.3406, 0.4476, 0.053], ["Se", 0.0082, 0.1138, 0.9848], ["Se", 0.0081, 0.1146, 0.1215], ["W", 0.5084, 0.7807, 0.0528], ["Se", 0.1734, 0.4471, 0.9849], ["Se", 0.1729, 0.4459, 0.1211], ["W", 0.5076, 0.2817, 0.053], ["Se", 0.1734, 0.9472, 0.985], ["Se", 0.1747, 0.9477, 0.1216], ["W", 0.6744, 0.6139, 0.053], ["Se", 0.3405, 0.2808, 0.9848], ["Se", 0.3414, 0.2818, 0.1213], ["W", 0.8422, 0.9472, 0.0531], ["Se", 0.5078, 0.6139, 0.9847], ["Se", 0.5077, 0.6141, 0.1212], ["W", 0.6735, 0.1131, 0.0526], ["Se", 0.3404, 0.7799, 0.9849], ["Se", 0.342, 0.7812, 0.1213], ["W", 0.8408, 0.4473, 0.0532], ["Se", 0.5069, 0.1154, 0.985], ["Se", 0.5066, 0.1139, 0.1199], ["W", 0.0077, 0.7805, 0.0535], ["Se", 0.6747, 0.4476, 0.9848], ["Se", 0.6742, 0.4474, 0.1214], ["W", 0.0069, 0.2799, 0.0528], ["Se", 0.6763, 0.9471, 0.9849], ["Se", 0.6757, 0.9472, 0.1204], ["O", 0.0868, 0.8378, 0.2819], ["O", 0.3227, 0.9547, 0.8101], ["Hf", 0.1119, 0.0329, 0.3029], ["P", 0.5694, 0.8779, 0.7073], ["Hf", 0.7306, 0.7343, 0.5908], ["Hf", 0.6455, 0.3761, 0.7869], ["O", 0.4569, 0.0927, 0.4315], ["O", 0.8636, 0.1055, 0.7836], ["O", 0.891, 0.2988, 0.6971], ["Hf", 0.4763, 0.5148, 0.4933], ["Hf", 0.8361, 0.1443, 0.4454], ["Hf", 0.4214, 0.694, 0.2914], ["O", 0.6408, 0.8009, 0.723], ["Hf", 0.6436, 0.6246, 0.7346], ["O", 0.8462, 0.7328, 0.7201], ["O", 0.5072, 0.1082, 0.6509], ["P", 0.2191, 0.2096, 0.5157], ["O", 0.452, 0.9086, 0.5617], ["P", 0.6103, 0.1305, 0.2599], ["P", 0.9978, 0.808, 0.7088], ["O", 0.6585, 0.6772, 0.5184], ["O", 0.6208, 0.4895, 0.439], ["O", 0.4398, 0.3977, 0.2952], ["Hf", 0.8672, 0.2807, 0.7762], ["O", 0.0823, 0.3514, 0.613], ["O", 0.573, 0.7773, 0.5944], ["O", 0.0196, 0.8269, 0.6474], ["O", 0.7855, 0.9088, 0.3699], ["O", 0.0189, 0.9357, 0.3793], ["O", 0.0556, 0.7176, 0.7292], ["O", 0.0743, 0.3424, 0.7781], ["O", 0.1206, 0.1406, 0.5637], ["O", 0.2855, 0.0072, 0.6024], ["O", 0.838, 0.7651, 0.4341], ["O", 0.4649, 0.2095, 0.7997], ["O", 0.3339, 0.8152, 0.2833], ["Hf", 0.3657, 0.9993, 0.5081], ["O", 0.9467, 0.5178, 0.3354], ["Hf", 0.7144, 0.208, 0.6613], ["O", 0.7831, 0.4123, 0.4804], ["O", 0.4966, 0.6327, 0.4283], ["O", 0.4319, 0.7873, 0.3663], ["O", 0.5889, 0.0235, 0.2203], ["O", 0.5465, 0.2114, 0.5275], ["O", 0.657, 0.9946, 0.6684], ["Hf", 0.7927, 0.6015, 0.4847], ["O", 0.2931, 0.0514, 0.3346], ["O", 0.5291, 0.0816, 0.3146], ["O", 0.4672, 0.3004, 0.6062], ["O", 0.6588, 0.5488, 0.8049], ["Hf", 0.3773, 0.7139, 0.5883], ["O", 0.3096, 0.4949, 0.3462], ["O", 0.0659, 0.9425, 0.7408], ["Hf", 0.5224, 0.0567, 0.8108], ["O", 0.2202, 0.3276, 0.689], ["O", 0.336, 0.1655, 0.6891], ["O", 0.1604, 0.221, 0.3402], ["O", 0.3688, 0.3817, 0.4275], ["O", 0.5709, 0.6604, 0.3224], ["Hf", 0.3678, 0.9294, 0.369], ["O", 0.9767, 0.2607, 0.3849], ["O", 0.7043, 0.3429, 0.6072], ["O", 0.2142, 0.7202, 0.6248], ["O", 0.3197, 0.5415, 0.2403], ["O", 0.1815, 0.7905, 0.3773], ["O", 0.9327, 0.9674, 0.2694], ["O", 0.5607, 0.2269, 0.2379], ["Hf", 0.4333, 0.2174, 0.2967], ["P", 0.1952, 0.4272, 0.653], ["Hf", 0.9884, 0.4784, 0.4792], ["O", 0.1622, 0.5107, 0.4356], ["O", 0.9558, 0.6245, 0.4388], ["O", 0.9332, 0.2842, 0.4968], ["O", 0.432, 0.7834, 0.6778], ["Hf", 0.5115, 0.4972, 0.3691], ["Hf", 0.0364, 0.1524, 0.7504], ["O", 0.6768, 0.0206, 0.4897], ["Hf", 0.351, 0.6822, 0.4352], ["O", 0.6224, 0.4579, 0.5409], ["O", 0.823, 0.9417, 0.5798], ["O", 0.178, 0.5212, 0.6929], ["O", 0.2996, 0.9436, 0.7013], ["Hf", 0.7602, 0.8142, 0.2974], ["O", 0.2841, 0.1284, 0.4984], ["O", 0.3648, 0.8545, 0.4564], ["Hf", 0.6574, 0.9737, 0.566], ["O", 0.3734, 0.6263, 0.5169], ["Hf", 0.2528, 0.3632, 0.2758], ["O", 0.0584, 0.3633, 0.2794], ["Hf", 0.9882, 0.7021, 0.3597], ["O", 0.435, 0.5194, 0.7345], ["Hf", 0.2379, 0.7327, 0.7099], ["Hf", 0.9658, 0.1381, 0.6028], ["O", 0.2514, 0.1821, 0.2522], ["P", 0.8885, 0.9053, 0.4107], ["O", 0.3351, 0.5135, 0.6247], ["Hf", 0.8946, 0.3307, 0.3314], ["Hf", 0.2749, 0.0715, 0.7689], ["O", 0.328, 0.4884, 0.8494], ["O", 0.8791, 0.6975, 0.5583], ["O", 0.9074, 0.0093, 0.4535], ["P", 0.5883, 0.3258, 0.5704], ["O", 0.59, 0.4127, 0.7146], ["O", 0.0433, 0.5789, 0.545], ["O", 0.5325, 0.9265, 0.7585], ["O", 0.2742, 0.6661, 0.7774], ["O", 0.5551, 0.3267, 0.3613], ["O", 0.7611, 0.2198, 0.2754], ["O", 0.6038, 0.8245, 0.2526], ["O", 0.7476, 0.2381, 0.398], ["O", 0.6107, 0.5873, 0.6473], ["O", 0.6655, 0.2054, 0.746], ["O", 0.3257, 0.3534, 0.5345], ["O", 0.1368, 0.2244, 0.4693], ["O", 0.7934, 0.1569, 0.5957], ["Hf", 0.4357, 0.3976, 0.6678], ["O", 0.9804, 0.0896, 0.6746], ["P", 0.3575, 0.0572, 0.6558], ["Hf", 0.2706, 0.4946, 0.7776], ["O", 0.8243, 0.6928, 0.3206], ["O", 0.5516, 0.993, 0.88], ["Hf", 0.1815, 0.343, 0.4026], ["O", 0.7087, 0.2495, 0.8418], ["O", 0.1868, 0.1685, 0.7954], ["O", 0.8601, 0.4645, 0.7834], ["O", 0.1747, 0.8588, 0.5171], ["Hf", 0.6126, 0.2831, 0.4324], ["Hf", 0.0797, 0.7545, 0.5783], ["H", 0.6074, 0.9073, 0.2357], ["H", 0.0787, 0.4389, 0.2555], ["H", 0.0256, 0.7937, 0.2518], ["H", 0.2656, 0.815, 0.26], ["H", 0.7251, 0.2549, 0.8807], ["H", 0.4816, 0.9152, 0.8988], ["H", 0.9212, 0.5535, 0.7686], ["H", 0.3727, 0.5002, 0.8837]]}, "definitions": "The barrier for holes is the channel's valence edge less the insulator's, and that for electrons is the insulator's conduction edge less the channel's. By our own rule, the glass's valence edge passes over one filled level for every 20 anions, which in oxides usually puts it 0.2 to 0.7 eV under the highest, and with nitrogen can put it further. Its conduction edge passes over up to as many empty levels that are spread over fewer than ten atoms.", "run_times": ["r²SCAN and HSE06 on the channel in our DFT code, 2 runs (3 to 12 atoms): 24 to 45 s each on 16 vCPUs (AMD EPYC, Intel Xeon).", "melt, quench and vibrations of the glass with PET-MAD, 6 runs (93 atoms): 1,009 to 1,897 s each on 4 vCPUs (AMD EPYC, Intel Xeon).", "r²SCAN relaxation of the glass in our DFT code, 6 runs (93 atoms): 113 to 845 s each on 16 vCPUs (AMD EPYC).", "levels of the glass in our DFT code, once with HSE06 and twice with dielectric-dependent PBE0, 6 runs (93 atoms): 370 to 1,429 s each on 16 vCPUs (AMD EPYC, Intel Xeon).", "melt and quench of the film with PET-MAD, 16 runs (136 atoms): 2,160 to 2,617 s each on 4 vCPUs (AMD EPYC).", "relaxation of the sheet on the film with PET-MAD and D3, 16 runs (172 atoms): 290 to 881 s each on 4 vCPUs (AMD EPYC, Intel Xeon).", "r²SCAN+rVV10 relaxation of the stack in our DFT code, 16 runs (172 atoms): 101 to 336 s each on 16 vCPUs (AMD EPYC, Intel Xeon)."]}